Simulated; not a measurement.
{"material": "ZrSSe (S–Zr–Se from the bottom) on SnSe₂, parallel", "series": ["One layer on SnSe₂, parallel, on a common lattice: the upper layer changes", "ZrSSe (S–Zr–Se from the bottom) on one layer, parallel, on a common lattice: the lower layer changes"], "method": "Plane-wave PAW DFT in VASP, with static nuclei and a dipole correction, for a free-standing stack. It's relaxed in r²SCAN+rVV10 at 380 eV and 12×12 k-points, and again in each of rev-vdW-DF2, optB86b-vdW and LDA, on that method's own lattice. The layers are strained to one lattice, at which their tensions cancel, so there is no moiré. HSE06-D3(BJ) gives single points on the r²SCAN+rVV10 structures, at 350 eV and 9×9 k-points. Levels are generalised Kohn–Sham ones, on the mesh and the lines of symmetry, or for HSE06 on its mesh and at the main method's edges and valleys. Spin–orbit coupling is left out unless it's named, and starts with spin were tried in r²SCAN+rVV10. Each layer's type of structure is assumed, and it may never have been made in that form. The whole upper layer is shifted along the cell's long diagonal, and at each shift only its mean place in the plane is held. Each stacking keeps its symmetry, which in the hollows is threefold. Barriers and stresses are read from a Fourier series through those energies and slopes. Real bilayers switch by moving their walls, so the barrier gives no coercive field. The FFT grids are set by hand, so that compared runs share them, and VASP warns wherever one is under its accurate size.", "definitions": "In the eclipsed stacking the facing anions lie over each other, and the hollow ones are a third and two thirds of the cell's long diagonal from it. A stacking's letters are its planes' sites from the bottom, with capitals for the anions and a space between layers. Two layers are parallel if the sites run the same way from the first plane of each to its second. The binding energy is against the layers alone on the same lattice, per area of one interface, and a spacing is between the facing planes of atoms. The potential's step is the electrostatic potential in the vacuum above less that below, and so is positive where the dipole points up. An electron's vacuum level is that much higher below than above. The polarisation is the dipole per area, which is ε₀ times the step. The moved electrons are those that cross the middle of a gap as the layers are put together.", "known_errors": ["Against measurements, r²SCAN+rVV10's mean absolute error, as a share of their mean, is 16% for the steps of BN's and four dichalcogenides' parallel stacks of 2 to 6 layers (chiefly Wang et al., arXiv:2108.07659, and Cao et al., arXiv:2407.20303; 14 values, mostly too low; 18% in changes between like cases, with 13 of 16 the right way; mark met); 2.8% for a BN bilayer's steps up to 1.7 GPa (arXiv:2609.30491; 5 values, mostly too high; 13% in changes between like cases, with 10 of 10 the right way; mark met); 6% for the splittings at K between the layers of WSe₂ (2 values; 36% in changes between like cases, with 1 of 1 the right way; mark met); 7% for bilayers' shear modes (10 values, mostly too low; 29% in changes between like cases, with 4 of 4 the right way; mark met); 6% for their breathing modes (7 values, mostly too low; 48% in changes between like cases, with 5 of 5 the right way; mark met); 51% for a shear wall's width in WS₂ (Weston et al., arXiv:1911.12664, who don't define it; 1 value, too high; mark missed); 0.3% for hexagonal layers' lattice constants, against their bulk crystals' (11 values, mostly too high; 2.2% in changes between like cases, with 53 of 53 the right way; mark met); 1.6% for the distances between layers' middles, against their bulk crystals' (13 values, mostly too high; 3.4% in changes between like cases, with 67 of 67 the right way; mark met). The marks are our own, and were set beforehand.", "Barriers and binding energies weren't checked against measurements. In an early sample of these bilayers, the bridge's energy differs from the RPA's by 6% (40 cases, and 30% at worst) in r²SCAN+rVV10, and by 77% (40 cases, mostly above, and 124% at worst) in HSE06-D3(BJ). Neither the RPA nor HSE06-D3(BJ) has its own spacings, on which that energy depends steeply.", "The LDA has no long-range dispersion. Its binding energies in an early sample of bilayers differ from r²SCAN+rVV10's by 34% (144 cases, mostly below, and 50% at worst).", "In an early sample, Quantum ESPRESSO differs from VASP by 7% (47 cases, mostly below, and at worst −9.9 against +1.9 mV) in the step, and 11% (56 cases, mostly below, and 18% at worst) in the bridge's energy. Each such percentage is the sum of the differences' sizes over the sum of the values'. A later case can differ by more than the sample's worst.", "A Janus layer's own step differs between the codes through Quantum ESPRESSO's potentials, which were made for PBE. In one MoSSe layer its step is 11% under VASP's with PseudoDojo's and 5% over with SG15's, while harder potentials move VASP's by under 2%.", "Band edges and gaps weren't checked against measurements. These methods' gaps, HSE06's included, are usually under a free layer's quasiparticle gap."], "layers_from_the_bottom": [{"layer": "SnSe₂", "structure": "octahedral (T)", "r²SCAN+rVV10": {"own_lattice_constant_A": 3.816, "strain_percent": -1.11, "size_of_its_own_step_V": 0.0}}, {"layer": "ZrSSe (S–Zr–Se from the bottom)", "structure": "octahedral (T)", "r²SCAN+rVV10": {"own_lattice_constant_A": 3.733, "strain_percent": 1.07, "size_of_its_own_step_V": 0.092}}], "symmetry": "The two hollow stackings aren't related by symmetry, so they can differ in energy, and their dipoles needn't be opposite.", "lattice_constant_A": {"r²SCAN+rVV10": 3.773, "rev-vdW-DF2": 3.772, "optB86b-vdW": 3.766, "LDA": 3.713}, "binding_energy_in_the_lower_hollow_meV_per_A2": {"r²SCAN+rVV10": 16.3, "LDA": 11.96}, "stackings": {"first hollow": {"sites": "AbC AbC", "spacing_A": {"r²SCAN+rVV10": 3.09, "rev-vdW-DF2": 2.994, "optB86b-vdW": 3.001, "LDA": 2.845}, "potential's_step_mV": {"r²SCAN+rVV10": -69.0, "rev-vdW-DF2": -31.4, "optB86b-vdW": -32.5, "LDA": -52.1, "HSE06-D3(BJ)": -49.2}, "upward_force_left_on_the_upper_layer_eV_per_A_per_cell": {"HSE06-D3(BJ)": -0.111}, "electrons_moved_up_1e12_per_cm2": {"r²SCAN+rVV10": [-0.56]}, "shear_mode_of_rigid_layers_per_cm": {"r²SCAN+rVV10": 15.4, "rev-vdW-DF2": 15.4, "optB86b-vdW": 15.3, "LDA": 15.7}, "breathing_mode_of_rigid_layers_per_cm": {"r²SCAN+rVV10": 30.6, "rev-vdW-DF2": 31.8, "optB86b-vdW": 31.5, "LDA": 34.4}, "gap_eV": {"r²SCAN+rVV10": 0.973, "rev-vdW-DF2": 0.524, "rev-vdW-DF2 with spin–orbit coupling": 0.439, "optB86b-vdW": 0.529, "LDA": 0.431, "HSE06": 1.34}, "valence_and_conduction_edges_against_the_vacuum_above_eV": {"r²SCAN+rVV10": [-6.301, -5.328], "rev-vdW-DF2": [-6.027, -5.502], "rev-vdW-DF2 with spin–orbit coupling": [-5.929, -5.49], "optB86b-vdW": [-5.98, -5.451], "LDA": [-6.009, -5.578], "HSE06": [-6.483, -5.143]}, "their_places": {"r²SCAN+rVV10": ["0.24 of the way from Γ to M, with 99% and 1% on the layers from the bottom", "M, with 54% and 46% on the layers from the bottom"], "rev-vdW-DF2 with spin–orbit coupling": ["Γ, with 91% and 9% on the layers from the bottom", "M, with 48% and 52% on the layers from the bottom"], "HSE06": ["0.24 of the way from Γ to M, with 99% and 1% on the layers from the bottom", "M, with 56% and 44% on the layers from the bottom"]}}, "second hollow": {"sites": "AbC BcA", "energy_over_the_first_hollow_meV_per_cell": {"r²SCAN+rVV10": 14.15, "optB86b-vdW": 18.72, "LDA": 26.16, "HSE06-D3(BJ)": 22.08}, "spacing_A": {"r²SCAN+rVV10": 3.171, "rev-vdW-DF2": 3.087, "optB86b-vdW": 3.092, "LDA": 2.955}, "potential's_step_mV": {"r²SCAN+rVV10": -54.7, "rev-vdW-DF2": -10.4, "optB86b-vdW": -8.9, "LDA": -16.1, "HSE06-D3(BJ)": -47.6}, "upward_force_left_on_the_upper_layer_eV_per_A_per_cell": {"HSE06-D3(BJ)": -0.106}, "electrons_moved_up_1e12_per_cm2": {"r²SCAN+rVV10": [-0.82]}, "shear_mode_of_rigid_layers_per_cm": {"r²SCAN+rVV10": 12.0, "rev-vdW-DF2": 11.0, "optB86b-vdW": 11.1, "LDA": 9.7}, "breathing_mode_of_rigid_layers_per_cm": {"r²SCAN+rVV10": 29.2, "rev-vdW-DF2": 29.5, "optB86b-vdW": 29.4, "LDA": 30.5}, "gap_eV": {"r²SCAN+rVV10": 0.928, "rev-vdW-DF2": 0.474, "optB86b-vdW": 0.481, "LDA": 0.377, "HSE06": 1.301}, "valence_and_conduction_edges_against_the_vacuum_above_eV": {"r²SCAN+rVV10": [-6.286, -5.358], "rev-vdW-DF2": [-6.002, -5.529], "optB86b-vdW": [-5.954, -5.473], "LDA": [-5.969, -5.592], "HSE06": [-6.479, -5.178]}, "their_places": {"r²SCAN+rVV10": ["0.24 of the way from Γ to M, with 99% and 1% on the layers from the bottom", "M, with 58% and 42% on the layers from the bottom"], "rev-vdW-DF2 with spin–orbit coupling": ["Γ, with 94% and 6% on the layers from the bottom", "M, with 54% and 46% on the layers from the bottom"], "HSE06": ["0.24 of the way from Γ to M, with 100% and 0% on the layers from the bottom", "M, with 61% and 39% on the layers from the bottom"]}}, "bridge": {"sites": "midway between the hollows", "energy_over_the_first_hollow_meV_per_cell": {"r²SCAN+rVV10": 19.87, "LDA": 23.72, "HSE06-D3(BJ)": 31.83}, "spacing_A": {"r²SCAN+rVV10": 3.221, "LDA": 2.979}, "potential's_step_mV": {"r²SCAN+rVV10": -90.6, "LDA": -96.1, "HSE06-D3(BJ)": -70.3}, "upward_force_left_on_the_upper_layer_eV_per_A_per_cell": {"HSE06-D3(BJ)": -0.103}}, "eclipsed": {"sites": "AbC CaB", "energy_over_the_first_hollow_meV_per_cell": {"r²SCAN+rVV10": 73.92, "optB86b-vdW": 75.12, "LDA": 67.63, "HSE06-D3(BJ)": 119.57}, "spacing_A": {"r²SCAN+rVV10": 3.687, "rev-vdW-DF2": 3.566, "optB86b-vdW": 3.563, "LDA": 3.443}, "potential's_step_mV": {"r²SCAN+rVV10": -182.6, "rev-vdW-DF2": -191.2, "optB86b-vdW": -186.5, "LDA": -271.0, "HSE06-D3(BJ)": -143.9}, "upward_force_left_on_the_upper_layer_eV_per_A_per_cell": {"HSE06-D3(BJ)": -0.087}}}, "sliding_between_the_hollows": {"change_in_the_step_from_the_first_to_the_second_mV": {"r²SCAN+rVV10": 14.4, "rev-vdW-DF2": 21.0, "optB86b-vdW": 23.6, "LDA": 36.0, "HSE06-D3(BJ)": 1.6}, "half_the_change_in_polarisation_pC_per_m": {"r²SCAN+rVV10": 0.064, "rev-vdW-DF2": 0.093, "optB86b-vdW": 0.104, "LDA": 0.159, "HSE06-D3(BJ)": 0.007}, "methods_agree_on_that_change's_sign": "yes", "methods_agree_on_the_lower_hollow": "yes", "barrier_from_the_lower_hollow_meV_per_cell": {"r²SCAN+rVV10": 20.85, "LDA": 28.18}, "barrier_from_the_lower_hollow_meV_per_A2": {"r²SCAN+rVV10": 1.691, "LDA": 2.361}, "barrier_from_the_higher_hollow_meV_per_cell": {"r²SCAN+rVV10": 6.7, "LDA": 2.02}, "largest_shear_stress_out_of_the_lower_hollow_MPa": {"r²SCAN+rVV10": 334.0, "optB86b-vdW": 353.0, "LDA": 394.0}}, "r²SCAN+rVV10_along_the_long_diagonal": {"shift_from_the_eclipsed_stacking_A": [0.0, 1.089, 2.178, 2.723, 3.268, 3.812, 4.357, 5.446], "energy_meV_per_cell": [73.92, 46.13, 0.0, 9.56, 19.87, 19.01, 14.15, 48.95], "spacing_A": [3.687, 3.431, 3.09, 3.148, 3.221, 3.211, 3.171, 3.453], "potential's_step_mV": [-182.6, -150.2, -69.0, -84.2, -90.6, -72.2, -54.7, -142.8]}, "r²SCAN+rVV10_structure_in_the_first_hollow": {"cell_A": [[3.2676, -1.8866, 0.0], [3.2676, 1.8866, 0.0], [0.0, 0.0, 24.0]], "fractional_positions": {"Se": "0.0000 0.0000 0.3073; 0.6667 0.6667 0.4401; 0.6667 0.6667 0.6927", "Sn": "0.3333 0.3333 0.3737", "S": "0.0000 0.0000 0.5688", "Zr": "0.3333 0.3333 0.6260"}}, "run_times": ["r²SCAN+rVV10 relaxation in VASP, 15 runs (3 to 6 atoms): 50 to 549 s each on 8 vCPUs (AMD EPYC, Intel Xeon).", "r²SCAN+rVV10 relaxation in VASP, 6 runs (6 atoms): 310 to 523 s each on 16 vCPUs (AMD EPYC, Intel Xeon).", "r²SCAN+rVV10 single point and bands in VASP, 2 runs (6 atoms): 164 to 209 s each on 16 vCPUs (AMD EPYC, Intel Xeon).", "r²SCAN+rVV10 single points in VASP, 2 runs (6 atoms): 467 to 567 s each on 8 vCPUs (AMD EPYC, Intel Xeon).", "rev-vdW-DF2 relaxation in VASP, 18 runs (3 to 6 atoms): 34 to 895 s each on 8 vCPUs (AMD EPYC, Intel Xeon).", "rev-vdW-DF2 single point and bands in VASP, 2 runs (6 atoms): 118 to 196 s each on 8 vCPUs (AMD EPYC).", "rev-vdW-DF2 single point and bands with spin–orbit coupling in VASP, 2 runs (6 atoms): 434 to 590 s each on 16 vCPUs (AMD EPYC).", "rev-vdW-DF2 single points in VASP, 2 runs (6 atoms): 289 to 291 s each on 8 vCPUs (AMD EPYC).", "optB86b-vdW relaxation in VASP, 18 runs (3 to 6 atoms): 38 to 370 s each on 8 vCPUs (AMD EPYC, Intel Xeon).", "optB86b-vdW single point and bands in VASP, 2 runs (6 atoms): 126 to 154 s each on 8 vCPUs (AMD EPYC).", "optB86b-vdW single points in VASP, 2 runs (6 atoms): 271 to 490 s each on 8 vCPUs (AMD EPYC).", "LDA relaxation in VASP, 18 runs (3 to 6 atoms): 20 to 1,038 s each on 8 vCPUs (AMD EPYC, Intel Xeon).", "LDA single point and bands in VASP, 2 runs (6 atoms): 115 to 213 s each on 8 vCPUs (AMD EPYC).", "LDA single points in VASP, 2 runs (6 atoms): 145 to 249 s each on 8 vCPUs (AMD EPYC, Intel Xeon).", "HSE06-D3(BJ) single point in VASP, 4 runs (6 atoms): 1,008 to 2,167 s each on 32 vCPUs (AMD EPYC, Intel Xeon).", "r²SCAN+rVV10 single points with spin in VASP, 2 runs (6 atoms): 311 to 574 s each on 8 vCPUs (AMD EPYC).", "r²SCAN+rVV10 single points of the layers, together and alone, in VASP, 2 runs (6 atoms): 242 to 453 s each on 8 vCPUs (AMD EPYC)."]}